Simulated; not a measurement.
{"formula": "Zr3Ni3Sb4", "space_group": "I-43d", "property": "elastic stiffness", "method": {"name": "r²SCAN, from the stresses under strains of about 1% with the atoms relaxed, at 0 K", "program": "dft", "known_error": "In our tests of r²SCAN on semiconductors and insulators without moments, the bulk modulus was typically 6% from the measured one (167 crystals), and the shear modulus 4%, mostly too high (57)."}, "notes": ["The constants are the independent ones, in Voigt's notation.", "The first three moduli are a polycrystal's, as Hill's means of Reuss's and Voigt's bounds, and they give the sound speeds and the Debye temperature. The hydrostatic bulk modulus is a single crystal's, in the limit of zero pressure. The minimum conductivity is Cahill's estimate of what vibrations alone would carry in the same solid fully disordered, at high temperature, and isn't the crystal's.", "An elastically stable crystal can still have unstable vibrations.", "The values leave out spin–orbit coupling."], "caution": "The crystal's structure or ground state is in some doubt; see the notes after the results.", "structure": {"cell": {"a": 9.093}, "sites": [["Zr", "12a", 0.375, 0, 0.25], ["Ni", "12b", 0.875, 0, 0.25], ["Sb", "16c", 0.0812, 0.0812, 0.0812]], "relaxed_in": "r²SCAN", "starting_structure": "a measured one from the Crystallography Open Database"}, "values": {"bulk_modulus_GPa": 128, "shear_modulus_GPa": 69.0, "young_modulus_GPa": 176, "poisson_ratio": 0.27, "elastically_stable": true, "elastic_constants_GPa": {"C11": 229, "C12": 78.0, "C44": 64.9}, "density_g_per_cm3": 8.28, "hydrostatic_bulk_modulus_GPa": 128, "bulk_modulus_bounds_GPa": [128, 128], "shear_modulus_bounds_GPa": [68.8, 69.2], "universal_anisotropy_index": 0.03, "bulk_over_shear_modulus": 1.86, "young_moduli_along_x_y_z_GPa": [190, 190, 190], "linear_compressibilities_along_x_y_z_per_TPa": [2.59, 2.59, 2.59], "longitudinal_sound_speed_km_per_s": 5.16, "transverse_sound_speed_km_per_s": 2.89, "mean_sound_speed_km_per_s": 3.21, "debye_temperature_K": 360, "minimum_lattice_thermal_conductivity_W_per_m_K": 0.86}, "ground_state": {"method": "r²SCAN", "program": "dft", "energy_above_hull_meV_per_atom": 16, "magnetic_order": "none"}, "notes_on_the_results": {"notes": ["The remaining notes are on the crystal's structure and ground state.", "Without spin–orbit coupling, a narrow gap in r²SCAN of a compound of Sb, Te, Hg or Tl can be too wide as well as too narrow."]}, "run_times": {"this_property": ["r²SCAN relaxation in a fixed cell for the elastic constants, 3 runs (20 atoms, 6×6×6 k-mesh): from 13 s (1 step) to 75 s (4 steps) on 16 vCPUs, summing to 2.7 min."]}}